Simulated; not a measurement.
{"formula": "LiAg3F4", "space_group": "Pmn2_1", "property": "band gap", "method": {"name": "HSE06, without phonons or spin–orbit coupling, but for the values that name the coupling", "program": "dft", "known_error": "In our tests on 80 compounds of Cu or Ag, HSE06 missed the measured gap by 0.35 eV on average, and was usually too narrow."}, "notes": ["Coordinates of k are in the reciprocal axes of the conventional cell."], "structure": {"cell": {"a": 6.944, "b": 6.857, "c": 5.02}, "sites": [["Li", "2a", 0, 0.2087, 0], ["Ag", "2a", 0, 0.8489, 0.4219], ["Ag", "4b", 0.1999, 0.6818, 0.9538], ["F", "2a", 0, 0.1784, 0.3694], ["F", "2a", 0, 0.9548, 0.8873], ["F", "4b", 0.2238, 0.3499, 0.9411]], "relaxed_in": "r²SCAN", "starting_structure": "a calculated one from the Alexandria database"}, "values": {"band_gap_eV": 2.31, "gap_type": "indirect", "valence_top_at": "zone-boundary point k = (0, 0.5, 0)", "conduction_bottom_at": "Γ", "least_direct_gap_eV": 2.35, "least_direct_gap_at": "Γ", "band_gap_with_spin_orbit_eV": 2.24}, "ground_state": {"method": "r²SCAN", "program": "dft", "energy_above_hull_meV_per_atom": 73, "band_gap_eV": 1.0, "magnetic_order": "none"}, "notes_on_the_results": {"notes": ["The gap with spin–orbit coupling is HSE06's, less the 0.07 eV that the coupling takes from the gap in r²SCAN on this structure."]}, "run_times": {"this_property": ["HSE06 single point with band energies (16 atoms, 64 k-points, bands at 2 k-points): 69 s on 16 vCPUs (Intel Xeon).", "r²SCAN+SOC single point with band energies (16 atoms, 48 k-points, with a search for the band edges over many further k-points): 68 s on 16 vCPUs (Intel Xeon).", "Together these used 37 vCPU-minutes.", "Of these, the runs added for a study of the band edges with spin–orbit coupling (methods run: r²SCAN+SOC) used 18 vCPU-minutes.", "A calculation may also rest on runs that weren't added for it."]}}